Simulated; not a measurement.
{"formula": "BaZn3(BO3)2F2", "space_group": "P-3", "property": "Bader charges", "method": {"name": "r²SCAN, with Bader's analysis of the density", "program": "our DFT code", "known_error": "In our tests on over 100 crystals, our DFT code's and VASP's mean charges of an element differed by 0.01 e in the median, and by about 0.3 e at most, in perchlorates, where our DFT code's match a calculation with all the electrons."}, "notes": ["Sites are numbered by element in the order of the structure's list, and are given only where an element's atoms differ by 0.05 e or more.", "A Bader charge is not an oxidation state: in a salt it's usually smaller, and in an alloy it also counts how the atoms share the space.", "Our own script averages the atoms' charges, and gives any maximum of the density on a bond between two like atoms of a non-metal or metalloid to those atoms.", "The remaining notes are on the crystal's structure and ground state.", "The gap in r²SCAN is typically 20 to 30% too narrow, by our tests."], "structure": {"cell": {"a": 4.89, "c": 7.695}, "sites": [["Ba", "1a", 0, 0, 0], ["Zn", "1b", 0, 0, 0.5], ["Zn", "2d", "1/3", "2/3", 0.289], ["B", "2d", "1/3", "2/3", 0.6718], ["O", "6g", 0.0721, 0.3683, 0.67], ["F", "2d", "1/3", "2/3", 0.0318]], "relaxed_in": "r²SCAN", "starting_structure": "a calculated one from the Open Quantum Materials Database"}, "values": {"mean_charges_e": {"Ba": 1.72, "Zn": 1.37, "B": 2.41, "O": -1.5, "F": -0.82}, "charges_of_unlike_sites_e": {"Zn1": 1.43, "Zn2": 1.34}, "mean_basin_volumes_Å3": {"Ba": 23.1, "Zn": 9.5, "B": 1.5, "O": 13.0, "F": 13.6}}, "ground_state": {"method": "r²SCAN", "program": "our DFT code", "energy_above_hull_meV_per_atom": 12, "magnetic_order": "none"}, "run_times": {"this_property": ["Our DFT code, r²SCAN single point with Bader charges (14 atoms, 288 k-points): 15 s on 4 vCPUs (AMD EPYC)."]}}